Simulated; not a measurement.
{"formula": "V5Ge3", "space_group": "I4/mcm", "property": "pair of antisites", "of": {"defect": "Ge and V on each other's sites", "charge": 0}, "method": {"name": "r²SCAN supercell, relaxed in a fixed cell", "program": "dft", "known_error": "It wasn't checked against measurement; in seven tests a larger cell changed it by up to 0.34 eV, and may change it by more where the two atoms aren't neighbours or leave their sites."}, "notes": ["Those differ slightly, which adds to the error of any difference between the runs, and can by itself fail a check.", "Two nearby atoms of unlike elements, from among Ge and V, were exchanged in an antiferromagnetic supercell of 48 atoms that repeats every 9.6 Å, and all atoms were relaxed in the fixed cell.", "An element's sites are numbered in the order in which the structure lists them.", "The remaining notes are on the crystal's structure and ground state.", "r²SCAN can give a metal moments that are too large, or that the real one lacks, and can choose the wrong order."], "caution": "The crystal's structure or ground state is in some doubt; see the notes after the results.", "values": {"energy_to_exchange_two_nearby_atoms_eV": 2.88}, "structure": {"cell": {"a": 9.584, "c": 4.824}, "sites": [["V", "4b", 0, 0.5, 0.25], ["V", "16k", 0.0763, 0.228, 0], ["Ge", "4a", 0, 0, 0.25], ["Ge", "8h", 0.165, 0.665, 0]], "relaxed_in": "r²SCAN", "starting_structure": "a calculated one from the Materials Project"}, "ground_state": {"method": "r²SCAN", "program": "dft", "energy_above_hull_meV_per_atom": 0, "magnetic_order": "antiferromagnetic"}, "notes_on_the_results": {"notes": ["The cheapest pair is Ge2–V2 (2.53 Å), whose exchange takes 2.88 eV.", "The mean distance to the atoms that were nearest to each site goes from 2.63 to 2.64 Å with V on Ge2's site (9 V and 1 Ge, which end at 2.40 to 2.82 Å) and from 2.68 to 2.76 Å with Ge on V2's site (4 V and 5 Ge, which end at 2.45 to 2.95 Å). The distances that shorten by 0.4 Å or more, to under 3.6 Å, are 2 Ge–V from 2.96 to 2.56 Å.", "The exchanged atoms' moments: V −0.1 μB, against −1.0 on its own site. Each is counted in a sphere whose size follows the atom's shortest bond, so part of a change can come from that. It has a net moment of 0.92 μB.", "A learned potential (PET-OMat) gave DFT its first guesses, and found no other low minimum by pushing the atoms around this pair, leaving aside any in which it goes back. Also relaxed: Ge2–V1 (2.54 Å), 0.04 eV higher; Ge1–V2 (2.60 Å), 0.20 eV higher; Ge1–V1 (5.36 Å), 0.32 eV higher; Ge1–V1 (4.79 Å), 0.39 eV higher; Ge2–V2 (2.76 Å), 0.82 eV higher; Ge2–V2 (2.55 Å), 0.83 eV higher.", "The remaining notes are on the crystal's structure and ground state.", "Learned potentials relaxed some other structures of this formula and put them higher, and DFT didn't calculate them, so one may still be lower."]}, "run_times": {"this_property": ["The learned potential PET-OMat, relaxations of a supercell with an antisite pair (48 atoms, 7 defect positions): 40 s on 16 vCPUs (AMD EPYC).", "r²SCAN relaxation in a fixed cell, 8 runs (48 atoms, 3×3×3 k-mesh, spin-polarised): from 1.8 min (5 steps) to 4.5 min (8 steps) on 16 vCPUs (AMD EPYC), summing to 22 min.", "r²SCAN single point, 15 runs (spin-polarised): from 28 s (16 atoms, 648 k-points) to 5.8 min (48 atoms, 6×6×6 k-mesh) on 16 vCPUs, summing to 32 min.", "r²SCAN single point (16 atoms, 81 k-points, spin-polarised): 19 s on 4 vCPUs (AMD EPYC).", "r²SCAN single point (48 atoms, 6×6×6 k-mesh, spin-polarised): 5.5 min on 32 vCPUs (AMD EPYC).", "r²SCAN single point (48 atoms, 3×3×3 k-mesh, spin-polarised): 13 min on 16 vCPUs (AMD EPYC).", "Together these used 21 vCPU-hours.", "Its runs, timed or not, include those on the perfect crystal."]}}